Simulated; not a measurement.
{"formula": "MgRuIrSb", "space_group": "F-43m", "property": "band gap", "method": {"name": "HSE06, without phonons or spin–orbit coupling, but for the values that name the coupling", "program": "dft", "known_error": "In our tests HSE06 closed several narrow gaps, of up to 0.3 eV, and an optical one of 0.75 eV. A zero can also be false where the real crystal has a lower symmetry."}, "structure": {"cell": {"a": 6.285}, "sites": [["Mg", "4a", 0, 0, 0], ["Ru", "4c", 0.25, 0.25, 0.25], ["Ir", "4d", 0.75, 0.75, 0.75], ["Sb", "4b", 0.5, 0.5, 0.5]], "relaxed_in": "r²SCAN", "starting_structure": "a calculated one from the Alexandria database"}, "values": {"band_gap_eV": 0.0, "band_gap_with_spin_orbit_eV": 0.0}, "ground_state": {"method": "r²SCAN", "program": "dft", "energy_above_hull_meV_per_atom": 86, "band_gap_eV": 0.0, "band_gap_with_spin_orbit_eV": 0.0, "magnetic_order": "none"}, "notes_on_the_results": {"notes": ["The valence and conduction bands overlap, by at least 0.06 eV.", "When HSE06 is made self-consistent with spin–orbit coupling, any gap is still under 0.05 eV."]}, "run_times": {"this_property": ["HSE06 single point with band energies (4 atoms, 6×6×6 k-mesh, bands at 7 k-points): 15 s on 16 vCPUs (AMD EPYC).", "HSE06+SOC single point with band energies (4 atoms, 6×6×6 k-mesh, bands at 4 k-points): 77 s on 16 vCPUs (AMD EPYC).", "Together these used 25 vCPU-minutes."]}}